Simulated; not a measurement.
{"formula": "TlRuOCl4", "space_group": "C2/m", "property": "relaxed structure and formation energy", "method": {"name": "r²SCAN+rVV10", "program": "our DFT code", "known_error": "On layered crystals in our tests, it missed measured formation enthalpies by 0.08 eV per atom and volumes by 1.9% on average. Its competing phases and elements may have used any of our builds. Put on one zero, their energies agreed within 0.13 meV per atom in nine of ten, but about one magnetic run in fifty ended in another state."}, "notes": ["A learned potential took the relaxation's first steps, and DFT finished it. No distortion of lower symmetry was looked for, except any that an order of spins or orbitals brings, so the crystal may be unstable against one.", "The values with spin–orbit coupling rest on a further run, with no atom moved and the spins started along c. All the others leave it out. In our tests on six compounds, our DFT code and VASP differed by 0.01 eV per atom on average in the coupling's effect on the formation energy.", "The hull is built from a list of measured and predicted phases of these elements, in the same method. Most of those were relaxed by a learned potential and then loosely by DFT, which in a few left the potential's cell as it was.", "In our tests the cohesive energies of 22 transition metals missed by 0.4 eV per atom on average, and a compound carries its elements' errors in proportion.", "Without spin–orbit coupling, which lowers free atoms of Tl, Pb, Bi and Po, the cohesive energy is too high.", "A label such as Cl1 counts that element's sites, in the structure's order.", "The formation energy is relative to hcp Tl, hcp Ru, O₂ molecules and Cl₂ molecules.", "Our list of phases has no other structure of this formula, so none was compared.", "Without a U, r²SCAN+rVV10 can turn an insulating oxide or halide with moments into a metal.", "The magnetic orders were compared without spin–orbit coupling, which is strong on Ru, and can change which is lowest.", "r²SCAN+rVV10 can give a metal moments that are too large, or that the real one lacks, and can choose the wrong order."], "caution": "Some of these results are doubtful; see the notes after them.", "structure": {"cell": {"a": 11.916, "b": 3.682, "c": 7.078, "beta": 108.06}, "sites": [["Tl", "2a", 0, 0, 0], ["Ru", "2d", 0, 0.5, 0.5], ["O", "2c", 0, 0, 0.5], ["Cl", "4i", 0.3541, 0, 0.187], ["Cl", "4i", 0.3588, 0, 0.6686]], "relaxed_in": "r²SCAN+rVV10", "before_relaxation": {"source": "a calculated one, made by putting other elements into a structure from the Materials Project or the Crystallography Open Database and relaxing it with the learned potential PET-OMat", "space_group": "C2/m", "cell": {"a": 13.139, "b": 3.683, "c": 7.358, "beta": 106.92}, "sites": [["Tl", "2a", 0, 0, 0], ["Ru", "2d", 0, 0.5, 0.5], ["O", "2c", 0, 0, 0.5], ["Cl", "4i", 0.3671, 0, 0.2021], ["Cl", "4i", 0.3705, 0, 0.6656]]}}, "values": {"formation_energy_eV_per_atom": -0.981, "energy_above_hull_meV_per_atom": 45, "cohesive_energy_eV_per_atom": 3.43, "band_gap_eV": 0.0, "states_at_fermi_level_per_eV_per_atom": 0.22, "unenhanced_sommerfeld_coefficient_mJ_per_K2_per_mol_of_atoms": 0.51, "density_g_per_cm3": 5.21, "volume_Å3_per_atom": 21.09, "magnetic_order": "antiferromagnetic", "kind_of_order_is_decided_in_this_method": true, "net_moment_μB_per_formula_unit": 0.0, "formation_energy_with_spin_orbit_eV_per_atom": -0.959, "band_gap_with_spin_orbit_eV": 0.0, "states_at_fermi_level_with_spin_orbit_per_eV_per_atom": 0.21, "dimensions_of_bonding": 2, "is_polar": false, "nearest_neighbours_Å": {"Ru–O": 1.84, "Ru–Cl": 2.35, "Tl–Cl": 3.05}, "neighbours": {"Tl": "8 Cl (4 at 3.05 and 4 at 3.10 Å) [TlCl₈ cube]", "Ru": "2 O at 1.84 Å (180° apart) and 4 Cl at 2.35 Å [RuO₂Cl₄ octahedron]", "O": "2 Ru at 1.84 Å (180° apart)", "Cl1": "1 Ru at 2.35 Å and 2 Tl at 3.10 Å", "Cl2": "1 Ru at 2.35 Å and 2 Tl at 3.05 Å"}, "shortest_distances_of_other_pairs_Å": {"Tl–Tl": 3.68, "Ru–Ru": 3.68, "Tl–Ru": 3.99}, "lowest_mixture_of_other_formulas": [{"formula": "Tl2RuCl6", "space_group": "Fm-3m", "share_of_atoms": 0.321, "formation_energy_eV_per_atom": -1.068, "structure_is_from": "Alexandria"}, {"formula": "TlCl3", "space_group": "C2/m", "share_of_atoms": 0.286, "formation_energy_eV_per_atom": -0.939, "structure_is_from": "the Materials Project"}, {"formula": "RuOCl2", "space_group": "Immm", "share_of_atoms": 0.286, "formation_energy_eV_per_atom": -0.987, "structure_is_from": "the Materials Project"}, {"formula": "RuO2", "space_group": "P4_2/mnm", "share_of_atoms": 0.107, "formation_energy_eV_per_atom": -1.236, "structure_is_from": "the Materials Project"}], "energy_above_that_mixture_meV_per_atom": 45}, "notes_on_the_results": {"notes": ["The states at the Fermi level are averaged over about 0.1 eV. Its bands overlap so little that this average may be what gives it most of them, so they and the Sommerfeld coefficient are only rough.", "Through its 8 Cl, Tl shares faces with 2 Tl, and edges with 4 Ru. Through its 2 O and 4 Cl, Ru shares edges with 4 Tl, and corners with 2 Ru (Ru–O–Ru 180°).", "The strongest bonds, judged by their lengths, form layers, and the shortest contact between those is Cl–Cl at 3.46 Å.", "It has no gap, as the valence and conduction bands overlap, by at least 0.20 eV.", "With spin–orbit coupling it has no gap, as the valence and conduction bands overlap by at least 0.21 eV. Without it there is none, as they overlap by at least 0.20 eV. The two overlaps come from different k-points, so a change in them needn't all be the coupling's."]}, "run_times": {"relaxation_and_ground_state": ["Our DFT code, r²SCAN+rVV10 single point, 18 runs: from 5 s (7 atoms, 216 k-points, light settings) to 39 s (14 atoms, 100 k-points, spin-polarised, light settings) on 4 vCPUs, summing to 5.2 min.", "Our DFT code, r²SCAN+rVV10 single point (28 atoms, 90 k-points, spin-polarised, light settings): 25 s on 16 vCPUs (AMD EPYC).", "Our DFT code, r²SCAN+rVV10 relaxation, 3 runs (7 atoms): from 17 s (288 k-points, 7 steps) to 3.8 min (756 k-points, 6 steps) on 4 vCPUs, summing to 4.5 min.", "Our DFT code, r²SCAN+rVV10 relaxation, 2 runs (14 atoms, spin-polarised): 19 s (144 k-points, 6 steps) and 2.5 min (336 k-points, 4 steps) on 16 vCPUs (AMD EPYC).", "Our DFT code, r²SCAN+rVV10 single point with band energies, 3 runs (14 atoms, 336 k-points, spin-polarised): from 4 s (bands at 15 k-points) to 6 s (bands at 434 k-points) on one H100 GPU, summing to 14 s.", "Our DFT code, r²SCAN+rVV10 single point with density of states (14 atoms, 75 k-points, 600-point k-mesh for the density of states, spin-polarised): 4 s on one H100 GPU.", "Our DFT code, r²SCAN+rVV10+SOC single point with density of states (14 atoms, 75 k-points, 600-point k-mesh for the density of states): 33 s on one H100 GPU.", "Our DFT code, r²SCAN+rVV10+SOC single point with band energies (14 atoms, 75 k-points, bands at 13 k-points): 3.7 min on 16 vCPUs (Intel Xeon).", "Together these used 2.5 vCPU-hours and 51 s of an H100."]}}